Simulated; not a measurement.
{"formula": "La2IrPd3Si4", "space_group": "P-4m2", "property": "plasma frequency and Fermi velocity", "method": {"name": "r²SCAN", "program": "The DFT code and BoltzTraP2 26.3.1", "known_error": "In our tests on 28 metals, its plasma frequencies missed the measured ones by 13% in the median and were mostly too high, most of all in the magnets Fe and FeSn, at 1.7 and 2.6 times the measured."}, "notes": ["BoltzTraP2 interpolated the bands from 288 irreducible k-points. The sums over the Fermi surface are at 300 K, without spin–orbit coupling. The plasma frequency is Drude's, unscreened. All electrons are taken to have one mean free path λ, which isn't calculated. Correlations that make electrons heavier are left out."], "structure": {"cell": {"a": 4.24, "c": 10.079}, "sites": [["La", "2g", 0, 0.5, 0.256], ["Ir", "1a", 0, 0, 0], ["Pd", "1b", 0.5, 0.5, 0], ["Pd", "2g", 0, 0.5, 0.6233], ["Si", "1c", 0.5, 0.5, 0.5], ["Si", "1d", 0, 0, 0.5], ["Si", "2g", 0, 0.5, 0.8754]], "relaxed_in": "r²SCAN", "starting_structure": "a calculated one from the Alexandria database"}, "values": {"plasma_frequency_eV": 3.77, "rms_fermi_velocity_1e5_m_per_s": 4.27, "resistivity_times_mean_free_path_1e-16_ohm_m2": 15.9, "lowest_plasma_frequency_eV": 1.72, "highest_plasma_frequency_eV": 4.45, "resistivity_times_mean_free_path_along_best_axis_1e-16_ohm_m2": 11.5, "resistivity_times_mean_free_path_along_worst_axis_1e-16_ohm_m2": 67.4}, "ground_state": {"method": "r²SCAN", "program": "dft", "energy_above_hull_meV_per_atom": 42, "magnetic_order": "none"}, "notes_on_the_results": {"notes": ["The plasma frequency is 4.45 eV in the ab plane and 1.72 along c, with a root mean square of 3.77. On their own k-mesh, these sums have 0.54 states per eV and atom at the Fermi level.", "The resistivity times λ is 11.5 × 10⁻¹⁶ Ω m² in the ab plane and 67.4 along c, with a harmonic mean of 15.9."]}, "run_times": {"this_property": ["r²SCAN single point with band energies (10 atoms, 256 k-points, bands at 50 k-points): 20 s on 4 vCPUs (AMD EPYC).", "r²SCAN single point with band energies, 4 runs (10 atoms, 256 k-points): from 13 s (bands at 126 k-points) to 24 s (bands at 320 k-points) on 16 vCPUs (AMD EPYC), summing to 75 s.", "BoltzTraP2, band interpolation and Boltzmann transport, 3 runs (10 atoms, 6 bands): from 3 s (50 irreducible k-points) to 3 s (288 irreducible k-points) on 4 vCPUs (AMD EPYC), summing to 9 s.", "Together these used 22 vCPU-minutes."]}}